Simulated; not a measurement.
{"formula": "CsK(SH)2", "space_group": "Pm", "property": "spin–orbit splittings at the band edges", "method": {"name": "r²SCAN with spin–orbit coupling", "program": "dft", "known_error": "In our tests on 11 semiconductors with no atom heavier than tellurium, r²SCAN's split-off energies were typically 5% under the measured ones (in Carrier and Wei, arXiv:cond-mat/0403409), while its gaps are usually too narrow, and its spin splittings have had only one test against measurement (Sakano et al., arXiv:1205.3005)."}, "notes": ["The bands, and so the gap, were made self-consistent with spin–orbit coupling, with no atom moved.", "The remaining notes are on the crystal's structure and ground state.", "The gap in r²SCAN+rVV10 is typically 20 to 30% too narrow, by our tests."], "structure": {"cell": {"a": 4.536, "b": 5.198, "c": 6.94, "beta": 101.64}, "sites": [["Cs", "1a", 0, 0, 0], ["K", "1b", 0.4523, 0.5, 0.5235], ["H", "1a", 0.7085, 0, 0.3583], ["H", "1b", 0.7731, 0.5, 0.1628], ["S", "1a", 0.9518, 0, 0.5059], ["S", "1b", 0.5, 0.5, 0.0432]], "relaxed_in": "r²SCAN+rVV10", "starting_structure": "a calculated one from the Open Quantum Materials Database"}, "values": {"r²SCAN_gap_without_the_coupling_eV": 3.63, "r²SCAN_gap_with_the_coupling_eV": 3.6, "valence_top_at": "Γ", "conduction_bottom_at": "Γ", "valence_spin_splitting_meV": 0, "valence_spin_splitting_coefficient_α_eV_Å": 0.12, "conduction_spin_splitting_meV": 0, "conduction_spin_splitting_coefficient_α_eV_Å": "under 0.05"}, "ground_state": {"method": "r²SCAN+rVV10", "program": "dft", "energy_above_hull_meV_per_atom": 46, "magnetic_order": "none"}, "notes_on_the_results": {"notes": ["Without the coupling, neither edge is a threefold level that lies clear of the other bands, so no split-off energy is given.", "Spins at the valence edge: the band's two branches lie within 1 meV of each other. Near Γ they part by 2αk, with a linear coefficient α of 0.12 eV Å along [0 1 0] and next to nothing across it. The spins keep mostly to one axis, roughly along [3 0 1]. Their component along it makes up 99% of their squared length, with each direction of k weighted by its splitting squared. But the spin–orbit field that splits the branches keeps less to one axis than the spins do, since they follow it more fully along some axes than along others. The field's share, which is the largest α² over the sum of α² along α's three principal axes, is 96%, and counts as the overall share. Rashba's pattern makes up 46% of the spins' squared length, with the same weights.", "Spins at the conduction edge: the band's two branches lie within 1 meV of each other. Near Γ they have no splitting that is linear in k, or one with a coefficient under 0.05 eV Å. The fit gives about 0.014, which is too small to be resolved here."]}, "run_times": {"this_property": ["r²SCAN single point, 2 runs (6 atoms): 5 s (60 k-points) and 16 s (240 k-points) on 4 vCPUs (Intel Xeon).", "r²SCAN single point with band energies, 2 runs (6 atoms, 60 k-points): 9 s (bands at 15 k-points) and 21 s (bands at 134 k-points) on 4 vCPUs (Intel Xeon).", "r²SCAN+SOC single point with band energies (6 atoms, 60 k-points, with a search for the band edges over many further k-points): 24 s on 16 vCPUs (Intel Xeon).", "Together these used 9.8 vCPU-minutes."]}}